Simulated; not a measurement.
{"series": "Hf0.5Zr0.5O2 with 1 X on cation sites and 1 anion vacancy, in a cell of 32 formula units, as a (111) film at +2% strain", "what_changes": "the element X", "about": "These values are gathered from the members' own records, and the series may have further members that aren't given here. A pair of members is compared in the methods that have both. The methods disagree on it if two put it in opposite orders, each by more than any stated margin, and it's otherwise too close to tell if one is within that margin. Signs are counted likewise. A percentage is null where the mean size is within the margin. Agreement between methods doesn't show that they're right.", "quantities": [{"quantity": "the monoclinic (P2₁/c) phase's energy over that of the polar phase in the film's named orientation, in meV per formula unit"}, {"quantity": "the tetragonal (P4₂/nmc) phase's energy over that of the polar phase in the film's named orientation, in meV per formula unit"}, {"quantity": "the best-oriented polar phase's energy over that of the polar phase in the film's named orientation, in meV per formula unit"}, {"quantity": "the polar phase's gap, in eV", "methods_and_checks": ["DFT, from structures that the learned potential PET-MAD proposed. Each semilocal functional has its own relaxations, and any other method is a single point on those of r²SCAN+rVV10. A film is a bulk cell, strained from its own composition's stress-free polar phase. The gap counts a defect's level. The nearest checks against measurements follow. The HSE06 gap, against a film of Hf0.5Zr0.5O2: 6% too high on 1 value (mark 10%). This met our marks."], "agreement": {"margin": 0.03, "all methods": {"on_each_pair's_order": {"agree": 11, "disagree": 0, "too_close_to_tell": 4}}, "r²SCAN against r²SCAN+rVV10": {"on_each_pair's_order": {"agree": 13, "disagree": 0, "too_close_to_tell": 2}, "mean_difference": 0.0467, "mean_absolute_difference_as_percent_of_the_mean_size": 1.1}, "PBEsol against r²SCAN+rVV10": {"on_each_pair's_order": {"disagree": 0, "too_close_to_tell": 3}, "mean_difference": -0.443, "mean_absolute_difference_as_percent_of_the_mean_size": 10.8}, "LDA against r²SCAN+rVV10": {"on_each_pair's_order": {"agree": 11, "disagree": 0, "too_close_to_tell": 4}, "mean_difference": -0.458, "mean_absolute_difference_as_percent_of_the_mean_size": 11.2}, "HSE06 against r²SCAN+rVV10": {"on_each_pair's_order": {"disagree": 0, "too_close_to_tell": 3}, "mean_difference": 1.14, "mean_absolute_difference_as_percent_of_the_mean_size": 27.7}}}, {"quantity": "the barrier to uniform reversal by the tetragonal structure, in meV per formula unit"}, {"quantity": "the barrier to uniform reversal across the cation planes, in meV per formula unit"}, {"quantity": "the barrier on the lowest free path found, in meV per formula unit"}, {"quantity": "the polarisation that reverses by the tetragonal structure, in μC/cm²", "methods_and_checks": ["DFT, from structures that the learned potential PET-MAD proposed. Each semilocal functional has its own relaxations, and any other method is a single point on those of r²SCAN+rVV10. A film is a bulk cell, strained from its own composition's stress-free polar phase. The nearest checks against measurements follow, for r²SCAN+rVV10. The polarisation by the tetragonal route, against spontaneous ones inferred from Y-doped HfO2 films: 12% off on 3 values (mark 20%). This met our marks. That polarisation, against √3 times the remanent one of (111) HfO2 films with Ce, Y or Zr: 2.1 times as large on 5 values (mark 20%); the changes are 46% off; 2 of 2 go the right way. This missed our marks. A remanent value counts only the part of a film that is polar and switches."], "agreement": {"margin": 0.3, "all methods": {"on_each_pair's_order": {"agree": 8, "disagree": 0, "too_close_to_tell": 2}}, "r²SCAN against r²SCAN+rVV10": {"on_each_pair's_order": {"agree": 9, "disagree": 0, "too_close_to_tell": 1}, "mean_difference": -2.12, "mean_absolute_difference_as_percent_of_the_mean_size": 5.0}, "PBEsol against r²SCAN+rVV10": {"on_each_pair's_order": {"agree": 9, "disagree": 0, "too_close_to_tell": 1}, "mean_difference": 1.02, "mean_absolute_difference_as_percent_of_the_mean_size": 2.4}, "LDA against r²SCAN+rVV10": {"on_each_pair's_order": {"agree": 5, "disagree": 0, "too_close_to_tell": 1}, "mean_difference": 2.97, "mean_absolute_difference_as_percent_of_the_mean_size": 7.0}}}, {"quantity": "the polarisation that reverses across the cation planes, in μC/cm²", "methods_and_checks": ["DFT, from structures that the learned potential PET-MAD proposed. Each semilocal functional has its own relaxations, and any other method is a single point on those of r²SCAN+rVV10. A film is a bulk cell, strained from its own composition's stress-free polar phase. The nearest checks against measurements follow, for r²SCAN+rVV10. The polarisation by the tetragonal route, against spontaneous ones inferred from Y-doped HfO2 films: 12% off on 3 values (mark 20%). This met our marks. That polarisation, against √3 times the remanent one of (111) HfO2 films with Ce, Y or Zr: 2.1 times as large on 5 values (mark 20%); the changes are 46% off; 2 of 2 go the right way. This missed our marks. A remanent value counts only the part of a film that is polar and switches."], "agreement": {"margin": 0.3, "all methods": {"on_each_pair's_order": {"agree": 14, "disagree": 0, "too_close_to_tell": 1}}, "r²SCAN against r²SCAN+rVV10": {"on_each_pair's_order": {"agree": 15, "disagree": 0}, "mean_difference": 1.7, "mean_absolute_difference_as_percent_of_the_mean_size": 2.4}, "PBEsol against r²SCAN+rVV10": {"on_each_pair's_order": {"agree": 15, "disagree": 0}, "mean_difference": -0.3, "mean_absolute_difference_as_percent_of_the_mean_size": 0.4}, "LDA against r²SCAN+rVV10": {"on_each_pair's_order": {"agree": 14, "disagree": 0, "too_close_to_tell": 1}, "mean_difference": -0.8, "mean_absolute_difference_as_percent_of_the_mean_size": 1.1}}}]}